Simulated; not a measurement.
{"formula": "KAuPSe2S", "space_group": "C2/m", "property": "electric field gradients and quadrupole couplings", "method": {"name": "r²SCAN+rVV10", "program": "dft", "known_error": "These runs use's own PAW data, which differ from the ground state's."}, "notes": ["The gradients are for atoms at rest. Vzz is the tensor's principal value of largest size. A coupling is the size of eQVzz/h, for the isotope's tabulated quadrupole moment Q (Stone, IAEA, INDC(NDS)-0833, 2021).", "Spin–orbit coupling is left out, which can move the gradients at and beside Au. In our tests it moved some heavy elements' by next to nothing, and Bi's in Bi₂Se₃ by over half.", "The remaining notes are on the crystal's structure and ground state.", "The gap in r²SCAN+rVV10 is typically 20 to 30% too narrow, by our tests."], "caution": "Some of these results are doubtful; see the notes after them.", "values": {"sites": {"K": {"Vzz_1e21_V_per_m2": 0.23, "asymmetry": 0.69, "isotope": "39K", "quadrupole_coupling_size_MHz": 0.332, "highest_NQR_line_MHz": 0.179}, "Au": {"Vzz_1e21_V_per_m2": -47.6, "asymmetry": 0.05, "Vzz_axis": "towards a neighbouring Se", "isotope": "197Au", "quadrupole_coupling_size_MHz": 629, "highest_NQR_line_MHz": 315}, "P": {"Vzz_1e21_V_per_m2": -1.94, "asymmetry": 0.17}, "Se": {"Vzz_1e21_V_per_m2": 41.0, "asymmetry": 0.93}, "S": {"Vzz_1e21_V_per_m2": 19.5, "asymmetry": 0.1, "isotope": "33S", "quadrupole_coupling_size_MHz": 32.7, "highest_NQR_line_MHz": 16.4}}}, "structure": {"cell": {"a": 11.931, "b": 7.139, "c": 8.058, "beta": 115.17}, "sites": [["K", "4i", 0.2005, 0, 0.7569], ["Au", "4g", 0, 0.2327, 0], ["P", "4i", 0.4768, 0, 0.3489], ["Se", "8j", 0.0779, 0.244, 0.3297], ["S", "4i", 0.2949, 0, 0.2021]], "relaxed_in": "r²SCAN+rVV10", "starting_structure": "a calculated one from the Open Quantum Materials Database"}, "ground_state": {"method": "r²SCAN+rVV10", "program": "dft", "energy_above_hull_meV_per_atom": 3, "magnetic_order": "none"}, "notes_on_the_results": {"notes": ["By Löwdin's projections in the DFT code, Au's d orbitals hold 9.73 electrons, and dxy + dx²−y² − (dxz + dyz)/2 − dz² is +0.22, with z along the axis of Vzz. These counts move charge from anions to cations, so they compare only between sites with like neighbours, and to about 0.03 electron. A positive imbalance makes Vzz more positive, but uneven p orbitals, which aren't counted, often outweigh it.", "The gradient at Au is less sure than the known error says. Those of linear gold(I) were 11 to 38% too small, and those of square-planar gold(III) up to 1.9 mm/s off, most of all where the measured one is near zero.", "Where the asymmetry is near 1, Vzz's sign and axis say little."]}, "run_times": {"this_property": ["r²SCAN+rVV10 single point with electric field gradients (12 atoms, 144 k-points): 48 s on 4 vCPUs (Intel Xeon).", "r²SCAN+rVV10 single point (12 atoms, 144 k-points): 18 s on 16 vCPUs (Intel Xeon).", "Together these used 8.0 vCPU-minutes."]}}